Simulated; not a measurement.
{"formula": "Fr4BeBi2", "space_group": "R-3m", "property": "relaxed structure and formation energy", "method": {"name": "r²SCAN+rVV10", "program": "dft", "known_error": "On compounds with a large volume per atom in our tests, it missed measured formation enthalpies by 0.06 eV per atom and volumes by 1.7% on average."}, "notes": ["A learned potential took the relaxation's first steps, and DFT finished it. No distortion of lower symmetry was looked for, except any that an order of spins or orbitals brings, so the crystal may be unstable against one.", "The values with spin–orbit coupling rest on a further run, with no atom moved. All the others leave it out.", "The hull is built from a list of measured and predicted phases of these elements, in the same method. Most of those were relaxed by a learned potential and then loosely by DFT, which in a few left the potential's cell as it was.", "A label such as Fr1 counts that element's sites, in the structure's order.", "Our list of phases has no other structure of this formula, so none was compared.", "Nearly all the compounds of Fr from which the hull is built are copies of like elements' compounds, so a missing competing phase is likelier than usual.", "Francium has no stable isotope, so this crystal is radioactive.", "Its two gaps alone don't show whether spin–orbit coupling has inverted the bands.", "Without spin–orbit coupling, the gap in r²SCAN+rVV10 of a compound of Pb, Bi or Po can be far wider than the real one, as it is in PbTe and Bi₂Te₃.", "With spin–orbit coupling a gap in r²SCAN+rVV10 is usually too narrow, unless the bands are inverted, so it needn't be nearer the real one than the gap without."], "caution": "Some of these results are doubtful; see the notes after them.", "values": {"formation_energy_eV_per_atom": -0.375, "energy_above_hull_meV_per_atom": 37, "band_gap_eV": 0.54, "gap_is_direct": false, "least_direct_gap_eV": 0.79, "density_g_per_cm3": 5.86, "volume_Å3_per_atom": 53.44, "magnetic_order": "none", "formation_energy_with_spin_orbit_eV_per_atom": -0.375, "band_gap_with_spin_orbit_eV": 0.35, "least_direct_gap_with_spin_orbit_eV": 0.35, "dimensions_of_bonding": 3, "is_polar": false, "nearest_neighbours_Å": {"Be–Bi": 2.34, "Fr–Be": 3.91, "Fr–Bi": 3.91}, "neighbours": {"Fr1": "4 Bi (1 at 3.91 and 3 at 4.04 Å) and 7 Fr (3 at 4.55, 1 at 4.67 and 3 at 4.73 Å)", "Fr2": "3 Be at 3.91 Å, 3 Bi at 4.05 Å and 7 Fr (3 at 4.22, 1 at 4.67 and 3 at 4.73 Å)", "Be": "2 Bi at 2.34 Å (180° apart) and 6 Fr at 3.91 Å", "Bi": "1 Be at 2.34 Å and 7 Fr (1 at 3.91, 3 at 4.04 and 3 at 4.05 Å)"}, "lowest_mixture_of_other_formulas": [{"formula": "Fr2Bi", "space_group": "Pnma", "share_of_atoms": 0.857, "formation_energy_eV_per_atom": -0.481, "structure_is_by_analogy": true}, {"formula": "Be", "share_of_atoms": 0.143}], "energy_above_that_mixture_meV_per_atom": 37}, "structure": {"cell": {"a": 6.574, "c": 29.988}, "sites": [["Fr", "6c", 0, 0, 0.2085], ["Fr", "6c", 0, 0, 0.3641], ["Be", "3a", 0, 0, 0], ["Bi", "6c", 0, 0, 0.0782]], "relaxed_in": "r²SCAN+rVV10", "before_relaxation": {"source": "a guess, made by putting other elements into a structure that a learned potential had relaxed, and scaling its cell", "space_group": "R-3m", "cell": {"a": 6.682, "c": 30.434}, "sites": [["Fr", "6c", 0, 0, 0.2086], ["Fr", "6c", 0, 0, 0.3684], ["Be", "3a", 0, 0, 0], ["Bi", "6c", 0, 0, 0.0774]]}}, "notes_on_the_results": {"notes": ["With a gap as narrow as this crystal's, r²SCAN+rVV10 can put the wrong valley lowest, as it does in Ge.", "The formation energy is relative to bcc Fr (a calculated form, as the solid has never been made), hcp Be and rhombohedral Bi.", "No moments survive from a start with parallel spins.", "The band gap is indirect, from the zone-boundary point k = (0.5, 0, 0.5) to Γ. The least direct gap lies at Γ. Here k is in the reciprocal axes of the conventional cell."]}, "run_times": {"relaxation_and_ground_state": ["The learned potential PET-MAD, first guess at the structure, which DFT may not use (7 atoms): 13 s on 4 vCPUs (AMD EPYC).", "r²SCAN+rVV10 single point, 2 runs (7 atoms): 21 s (32 k-points) and 66 s (36 k-points, spin-polarised) on 4 vCPUs (Intel Xeon).", "r²SCAN+rVV10 relaxation (7 atoms, 49 k-points, 7 steps): 3.1 min on 4 vCPUs (Intel Xeon).", "r²SCAN+rVV10 relaxation (7 atoms, 108 k-points, 2 steps): 19 s on 16 vCPUs (Intel Xeon).", "r²SCAN+rVV10 single point with band energies (7 atoms, 108 k-points, bands at 51 k-points): 15 s on 16 vCPUs (Intel Xeon).", "r²SCAN+rVV10 single point with band energies, 2 runs (7 atoms, 108 k-points): 33 s (bands at 19 k-points) and 33 s (bands at 11 k-points) on 4 vCPUs (Intel Xeon).", "r²SCAN+rVV10+SOC single point with band energies, 2 runs (7 atoms, 32 k-points): 41 s (bands at 9 k-points) and 4.5 min (with a search for the band edges over many further k-points) on 16 vCPUs (Intel Xeon).", "Together these used 1.9 vCPU-hours."]}}